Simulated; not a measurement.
{"material": "P6/mmm TaB₂(0001) on P-3m1 Ta₂C(0001)", "family": "joints between two conductors", "design": {"substrate": "Ta2C", "film": "TaB2", "fit": 1}, "method": "One abrupt interface between two stoichiometric slabs in vacuum, at 0 K, with the film strained to the substrate. Indices are on the axes of each space group's standard setting. Each crystal was relaxed beforehand in r²SCAN+rVV10 in VASP. The learned potential PET-MAD ranked its faces and endings, and with D3 chose the arrangement, and but for magnetic metals and some other magnets set the film's thinning and inner displacements and each slab's far face, which DFT holds as they are. r²SCAN+rVV10 in our DFT code (PAW, 480 eV, dipole correction) relaxed up to 6 Å on each side of the interface, and the same atoms of each slab alone, for up to three pairs of endings. The values are those of the pair with the highest work of separation less the cost of its two cuts, which is the potential's less what the bare slabs gain in DFT.", "check_against_measurements": {"summary": "The works were compared with published values for 30 pairs. The 6 pairs of solid elements, whose values rest on estimated surface energies, were 0.27 J/m² off (root mean square), but the 24 of a metal on a carbide, nitride or boride, mostly measured as liquid drops and then raised by 28% (the median by which the solid metals' calculated surface energies exceed their liquids' measured surface tensions), were 1.3 J/m² too high on average, and their differences hardly beat predicting none (1.15 against 1.26 J/m²). The work functions of 41 faces, nearly all of elements, were 0.31 eV off, and 0.11 eV too low on average. Works between other compounds, and the distance, are unchecked. About a fifth of the library was added after this comparison: most of its magnets, ordered alloys and semimetals, every crystal of over 24 atoms, and those with Pr, Nd or a noble gas.", "properties": {"work of separation": {"bar": "missed, with an error in a change of 1.18 J/m², against a bar of 0.45 and 1.44 for predicting no change", "least_change_taken_as_resolved": "1.45 J/m²"}, "contact potential": {"bar": "missed, with an error in a change of 0.41 eV, against a bar of 0.30 and 0.82 for predicting no change", "least_change_taken_as_resolved": "0.45 eV"}}}, "warnings": ["Nothing tests how far the two crystals would react in time, or whether this interface could be grown. Other faces, endings or oxygen contents can give very different values."], "substrate": {"formula": "Ta2C", "space_group": "P-3m1", "lattice_lengths_A": [3.103, 3.103, 4.935], "face": "(0001)", "cells_in_the_ending": 1, "outer_planes_before_relaxing": "Ta, C at 1.3 Å, Ta at 2.5 Å", "on_the_relaxed_bare_face": "each element's outermost atom lies at a depth of 0.0 Å for Ta and 1.2 Å for C", "bare_work_function_eV": 5.05}, "film": {"formula": "TaB2", "space_group": "P6/mmm", "lattice_lengths_A": [3.082, 3.082, 3.31], "face": "(0001)", "cells_in_the_ending": 1, "outer_planes_before_relaxing": "Ta, B₂ at 1.7 Å", "on_the_relaxed_bare_face": "each element's outermost atom lies at a depth of 0.0 Å for Ta and 1.5 Å for B", "note": "The lattice lengths are the unstrained crystal's, and the bare levels the strained film's.", "bare_work_function_eV": 4.9}, "fit": "1 cell of TaB₂(0001) on 1 of Ta₂C(0001), with [2-1-10] along [11-20], in 8.3 Å² and 21 atoms; the film is strained by +0.7% and +0.7% in the plane and −0.3% along its normal", "values": {"work_of_separation_J_per_m2": 6.75, "shortest_distance_across_A": 3.01, "contact_potential_eV": -0.15}, "standard_errors": {"work_of_separation_J_per_m2": 0.15, "contact_potential_eV": 0.7, "shortest_distance_across_A": 0.29}, "definitions": {"work_of_separation_J_per_m2": "The energy to part the interface into two relaxed slabs, with the film still strained.", "shortest_distance_across_A": "The shortest distance between an atom of the substrate and one of the film.", "contact_potential_eV": "The film's work function less the substrate's, on the bare faces that join.", "standard_errors": "Rough allowances for tied endings, a field in a slab, charge in r²SCAN's bands or a semimetal's gap on the k-mesh. They aren't statistical, and leave out the method's own error."}, "search": ["the learned potential PET-MAD, with D3's dispersion, relaxed 32 placings of 2 pairs of endings, and has a work of separation of 6.95 J/m² for this one", "Ta₂C ends, before relaxing and in one cell of its face, in Ta, C at 1.3 Å, Ta at 2.5 Å", "TaB₂ ends, before relaxing and in one cell of its face, in Ta, B₂ at 1.7 Å"], "other_endings": ["in the same DFT with TaB₂ ending in B₂, Ta at 1.7 Å, which ranks 0.26 J/m² behind: contact potential +1.25 eV and work of separation 6.45 J/m², with a bare work function of 6.30 eV for TaB₂ and B–Ta nearest across (its joined cell's furthest atom, of C, moved 0.07 Å)", "another pair of endings ties with the first, in this ranking or in the potential's alone, so its values could have come first"], "bonding": "shortest distance across 3.01 Å (Ta–Ta, the film's atom first); contacts within 1.17 times their covalent radii and 0.7 Å of both atoms' shortest: Ta–Ta 36.0 per nm² at 3.01–3.02 Å", "structure": {"cell_A": [[3.103, 0.0, 0.0], [-1.551, 2.687, 0.0], [0.0, 0.0, 40.32]], "symbols": "Ta C Ta Ta C Ta Ta C Ta B B Ta B B Ta B B Ta B B Ta", "substrate_atoms": 9, "positions_from_the_learned_potential_A": [[1.55, 0.9, 7.11], [0.0, 0.0, 8.38], [0.01, 1.8, 9.62], [1.55, 0.9, 12.04], [0.0, 0.0, 13.29], [0.0, 1.79, 14.54], [1.56, 0.89, 16.95], [-1.54, 2.68, 18.2], [0.01, 1.78, 19.45], [-1.53, 2.68, 33.21], [0.02, 1.78, 33.21], [1.57, 0.89, 31.59], [-1.54, 2.68, 29.96], [0.02, 1.78, 29.96], [1.57, 0.89, 28.33], [-1.54, 2.68, 26.68], [0.02, 1.78, 26.68], [1.57, 0.89, 25.05], [-1.54, 2.68, 23.39], [0.01, 1.78, 23.42], [1.56, 0.89, 21.85]], "relaxed_positions_A": [[1.55, 0.9, 7.11], [0.0, 0.0, 8.38], [0.01, 1.8, 9.62], [1.55, 0.9, 12.04], [0.0, 0.0, 13.29], [0.0, 1.79, 14.54], [1.57, 0.88, 16.98], [-1.54, 2.68, 18.23], [0.01, 1.78, 19.47], [-1.52, 2.67, 33.28], [0.03, 1.77, 33.28], [1.58, 0.88, 31.66], [-1.52, 2.67, 30.03], [0.03, 1.77, 30.03], [1.58, 0.88, 28.4], [-1.52, 2.67, 26.75], [0.03, 1.77, 26.75], [1.58, 0.88, 25.11], [-1.52, 2.67, 23.44], [0.03, 1.78, 23.47], [1.58, 0.88, 21.9]], "largest_force_eV_per_A": 0.033}, "run_times": ["structure search with the learned potential PET-MAD and D3 (21 atoms): 79 s on 16 vCPUs (AMD EPYC).", "r²SCAN+rVV10 relaxation of a slab in our DFT code, 5 runs (9 to 21 atoms): 20 to 45 s each on 16 vCPUs (AMD EPYC, Intel Xeon).", "r²SCAN+rVV10 single point of a slab in our DFT code, 5 runs (9 to 21 atoms): 6 to 33 s each on 16 vCPUs (AMD EPYC, Intel Xeon)."]}